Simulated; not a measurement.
{"formula": "SrGa4O7", "space_group": "Pmn2_1", "property": "Seebeck coefficient against doping and temperature", "of": {"carriers": "holes"}, "method": {"name": "Boltzmann equation at a constant relaxation time, on r²SCAN's bands with spin–orbit coupling", "program": "The DFT code and BoltzTraP2 26.3.1", "known_error": "In our only tests with gaps over 1 eV in r²SCAN, on three oxides and TiCoSb, whose gaps reach 2.2 eV, it fell short of all 14 measured coefficients, typically by a third. Our checks add no k-points between the lines that a note describes, so a value can occasionally be off by several times what they show, above all where many bands cross near an edge, as in a supercell."}, "notes": ["Each mass is that of one parabolic band with as many holes and the same conductivity or Seebeck coefficient.", "While one sign of carrier conducts, the coefficient depends on how the relaxation time changes with energy, and not on its length. The second set of values has scattering in proportion to the density of states, which in doped crystals missed measurements by more, nearly always falling short, and sometimes had the wrong sign.", "Doping only moves the Fermi level in the static crystal's bands, which is crude at 10²¹ per cm³. Phonon drag and polarons are left out, and whether the crystal can be so doped or so heated isn't calculated.", "The remaining notes are on the crystal's structure and ground state.", "The gap in r²SCAN is typically 20 to 30% too narrow, by our tests."], "caution": "Some of these results are doubtful; see the notes after them.", "structure": {"cell": {"a": 13.11, "b": 5.213, "c": 4.961}, "sites": [["Sr", "2a", 0, 0.1319, 0], ["Ga", "4b", 0.1172, 0.6696, 0.4585], ["Ga", "4b", 0.2486, 0.1816, 0.4442], ["O", "2a", 0, 0.8133, 0.3396], ["O", "4b", 0.1253, 0.7394, 0.8201], ["O", "4b", 0.1277, 0.3323, 0.3628], ["O", "4b", 0.2316, 0.8429, 0.317]], "relaxed_in": "r²SCAN", "starting_structure": "a calculated one from the Alexandria database"}, "values": {"net_doping_per_cm3": [1e+18, 1e+19, 1e+20, 1e+21], "seebeck_coefficient_microvolt_per_K": {"300 K": [754, 555, 356, 153], "600 K": [791, 592, 394, 192], "900 K": [822, 623, 424, 225]}, "seebeck_coefficient_with_scattering_by_density_of_states_microvolt_per_K": {"300 K": [762, 563, 364, 162], "600 K": [787, 588, 389, 184], "900 K": [807, 608, 409, 207]}, "seebeck_coefficient_by_axis_microvolt_per_K": {"a": {"300 K": [null, null, null, null], "600 K": [null, null, null, null], "900 K": [866, 668, 470, null]}, "b": {"300 K": [734, 536, 339, 158], "600 K": [902, 704, 507, 321], "900 K": [943, 744, 546, 347]}, "c": {"300 K": [755, 557, 358, 154], "600 K": [783, 585, 386, 182], "900 K": [804, 606, 407, 205]}}, "conductivity_over_relaxation_time_1e18_per_ohm_m_s": {"300 K": [0.0051, 0.051, 0.5, 4.8], "600 K": [0.0039, 0.039, 0.39, 3.6], "900 K": [0.003, 0.03, 0.3, 2.8]}, "conductivity_over_relaxation_time_by_axis_1e18_per_ohm_m_s": {"a": {"300 K": [null, null, null, null], "600 K": [null, null, null, null], "900 K": [0.00093, 0.0093, 0.092, null]}, "b": {"300 K": [0.00046, 0.0046, 0.045, 0.37], "600 K": [0.00052, 0.0052, 0.052, 0.55], "900 K": [0.0007, 0.007, 0.071, 0.74]}, "c": {"300 K": [0.013, 0.13, 1.3, 13], "600 K": [0.01, 0.1, 1.0, 9.4], "900 K": [0.0073, 0.073, 0.73, 6.7]}}, "fermi_level_below_the_valence_band_top_eV": {"300 K": [-0.18, -0.12, -0.06, 0.01], "600 K": [-0.39, -0.27, -0.15, -0.02], "900 K": [-0.63, -0.45, -0.27, -0.08]}, "conductivity_mass_in_electron_masses": {"300 K": [5.6, 5.6, 5.6, 5.9], "600 K": [7.2, 7.2, 7.2, 7.7], "900 K": [9.5, 9.5, 9.5, 10]}, "seebeck_mass_in_electron_masses": {"300 K": [7.5, 7.5, 7.4, 6.3], "600 K": [5.0, 5.0, 5.0, 4.5], "900 K": [4.2, 4.2, 4.2, 4.0]}, "highest_power_factor_over_relaxation_time_1e10_W_per_m_K2_s": {"300 K": 12, "600 K": 13, "900 K": 14}, "doping_at_that_power_factor_per_cm3": {"300 K": 7e+20, "600 K": 1e+21, "900 K": 1e+21}, "seebeck_coefficient_at_that_power_factor_microvolt_per_K": {"300 K": 188, "600 K": 192, "900 K": 225}, "gap_of_these_bands_eV": 3.36}, "ground_state": {"method": "r²SCAN", "program": "dft", "energy_above_hull_meV_per_atom": 67, "magnetic_order": "none"}, "notes_on_the_results": {"notes": ["The holes are so heavy that they may hop rather than move in bands, which the calculation assumes.", "The bands have a gap of 3.36 eV, against a gap of 3.36 eV without spin–orbit coupling.", "The sums count the calculated bands' states within 1.2 eV of the band edges, with BoltzTraP2's limit on the Fermi function's argument (fd._FD_XMAX) set to 60. For the second set, our script finds the mean squared velocity at each energy in bins of 0.005 meV, on up to eight randomly shifted k-meshes.", "BoltzTraP2 interpolated the bands from 486 k-points that symmetry leaves distinct, and misses further points near the edges by about 1 meV. The crystal's lattice planes lie up to 13.1 Å apart, so each k-point near a band edge was put on a line of 16 across the zone, at right angles to those planes. As a check, the sums were repeated with lines of half as many, and with a Fourier series that is smoother from one line to the next, each time with other random shifts. That changes the given tables of Seebeck coefficients and conductivities by 5% or less, with a coefficient's size taken as at least 86 μV/K and at most 500. Any that it changes by over 5%, or doesn't give, is null, as is an axis's coefficient wherever its conductivity is. So is any mass or power factor that rests on one, or itself changes by over 10%, or whose best doping isn't settled.", "The values without an axis are for grains of all orientations side by side. It can conduct under 5% as well along b as it does at best, so the coefficient there is of little use.", "The highest power factor is sought among the dopings of 10¹⁷ to 10²¹ per cm³ that give the coefficient the carriers' own sign, and leave the Fermi level within 0.5 eV of the gap. At 600 and 900 K it is still rising at one of those limits.", "The remaining notes are on the crystal's structure and ground state.", "Another structure of this formula, a measured one (COD 2002229) in space group C2/c, lies 63 meV per atom below the crystal."]}, "run_times": {"this_property": ["r²SCAN+SOC single point with band energies, 3 runs (24 atoms, 32 k-points): from 41 s (bands at 32 k-points) to 78 s (bands at 82 k-points) on 16 vCPUs (AMD EPYC), summing to 2.7 min.", "r²SCAN+SOC single point with band energies, 2 runs (24 atoms, 32 k-points): 9.5 min (bands at 186 k-points) and 17 min (bands at 187 k-points) on 16 vCPUs (Intel Xeon).", "BoltzTraP2, band interpolation and Boltzmann transport, 3 runs (24 atoms, 36 bands): from 33 s (264 irreducible k-points) to 44 s (486 irreducible k-points) on 4 vCPUs (AMD EPYC), summing to 2.0 min.", "Together these used 8.0 vCPU-hours."]}}